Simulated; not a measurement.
{"title": "HF splitting its H–F bond, from starts over W and N, on bare tetragonal W₂N(001), of the β-Mo₂N type", "sort": "an etchant's dissociation", "process": "chemical etching, by neutral molecules or atoms in a vacuum, with no ions, light or solvent", "equation": "the surface + HF(g) → F (on 1 W) + H (on 1 N)", "notation": "A star marks an atom that is bound to the rest of the solid, a dot a dangling bond, and (g) one molecule or atom in the gas.", "surface": "bare tetragonal W₂N(001), of the β-Mo₂N type.", "molecules": ["HF, hydrogen fluoride"], "series": [{"series": "A molecule parts over two of the surface's atoms (the proton's relay: none; the surface: bare tetragonal W₂N(001), of the β-Mo₂N type; the atoms to which its halves are drawn: W and N)", "what_changes": "the etchant", "here": "HF"}, {"series": "A molecule parts over two of the surface's atoms (the etchant: HF; the proton's relay: none; the atoms to which its halves are drawn: a cation and N)", "what_changes": "the surface and its site", "here": "bare tetragonal W₂N(001), of the β-Mo₂N type; W and N"}], "method": {"slab": "The slab was cut from the bulk crystal, with 4 atomic layers. The lowest 2 are held at the bulk's places. The best arrangements from annealing with the learned potential PET-MAD-S were at most 0.01 eV lower in DFT. For this record DFT relaxed all but the 48 held atoms of the slab's 96 (W₆₄N₃₂), in a periodic cell of 12.10 by 12.10 Å at 90° (1.46 nm²) that is 20 Å high.", "dft": "Plane-wave PAW DFT, with a cutoff of 570 eV (around which the plane waves fade out), a 3×3 mesh of k-points centred on Γ, Gaussian smearing of 0.2 eV and a dipole correction. Each gas is one molecule in a box, at the same cutoff. Structures were converged on r²SCAN+rVV10's own forces, to 0.03 eV/Å unless a doubt says otherwise, by our optimiser, in which a learned potential only chooses the next point. Each energy is then a single point with a search for lower electronic states, magnetic ones included. The values in rev-vdW-DF2 and RPBE are such single points on r²SCAN+rVV10's structures, and not those methods' own minima or saddles. RPBE has no dispersion term, so can put a state that dispersion binds, as it does a large adsorbed molecule, far too high.", "search": "Paths were searched with the potential PET-MAD (PET-MAD-S 1.6, learned from r²SCAN without spin), with D3(BJ) added. From 4 choices of reacting atoms it relaxed 106 poses with the bonds half made, tried to climb from 12 of them to saddles, and drove the bonds from 10 other starts, and found 22 paths, repeats included. 3 of the lowest paths were then tried in DFT. The record gives one that runs downhill from the gas if there is one, and otherwise the lowest, preferring those without side reactions. Each saddle has a negative curvature in DFT, and was followed down on both sides. A lower path, or another reaction altogether, may exist. Any barrier between the gas and the path's start wasn't searched for in DFT. Beside those counts, a second search from 29 new starts, with another learned potential, offered DFT one further path.", "zero_point_terms": "They are harmonic, from the vibrations of 10 atoms at and around the reacting bonds, with all the others held.", "warnings": "The optimiser's points go through the program's interface for dynamics, which can warn of a trajectory's energy whenever the search jumps to an unrelated structure. A real change of electronic state at a given structure shows against its single point, and is then listed as a doubt."}, "known_errors": ["This sort of step hasn't been checked against measurements. Where 17 saddles from the same search were set against experiments, mostly for small molecules on silicon and metals, r²SCAN+rVV10's energy from the gas was off by 0.38 eV on average (70% of their mean size), and too low in 16. In a related check of 14 measured bonds of H, O, Cl and I atoms to metals, r²SCAN+rVV10 overbound by a mean 12% (28% in the four with a halogen), where RPBE erred by 5%.", "In a random 44 steps with a whole barrier, a harder search from another seed moved that by a mean 0.04 eV (3%), and lowered no highest saddle by over 0.05 eV, but in two it found only a barrier 0.3 or 0.5 eV (5 or 48%) higher. Of eight with a partial or stray path, it lowered one by 1.05 eV (75% of those barriers' mean). Of 11 with no barrier, it gave a saddle in one. ", "Energies are electronic ones, extrapolated to no smearing, with no zero-point, thermal or entropy terms and no spin–orbit coupling. They hold for this slab and coverage, and the slab's size wasn't varied for this case."], "doubts": ["This ordered crystal is a model of the cubic phase, whose N atoms are disordered.", "Some of these results are doubtful; see the notes after them."], "reacting_bonds": {"mechanism_searched": "The molecule's F is drawn towards W, but may end elsewhere. Its H is drawn towards N, but may end elsewhere.", "site_and_mechanism": "over two bonded atoms", "bonds_to_break": ["F97–H98"], "pairs_that_the_search_drew_together": ["W89–F97", "N85–H98"]}, "outcome": "One saddle was found on the path.", "values": [{"quantity": "barrier", "definition": "The energy of the saddle less that of the path's start.", "eV": {"r²SCAN+rVV10": 0.2, "rev-vdW-DF2": 0.22, "RPBE": 0.23}, "agreement": "The slab's 2 methods with dispersion span 0.02 eV, or 10% of r²SCAN+rVV10's value.", "zero_point_term_to_add_eV": {"r²SCAN+rVV10": -0.07}}, {"quantity": "saddle's energy from the gas", "definition": "The energy of the saddle less that of the reactants apart. It's negative where the saddle lies below the gas's level.", "eV": {"r²SCAN+rVV10": -0.42, "rev-vdW-DF2": -0.24, "RPBE": 0.13}, "agreement": "The slab's 2 methods with dispersion agree on the sign, and span 0.18 eV, or 43% of r²SCAN+rVV10's value. RPBE, without dispersion, has the opposite sign to r²SCAN+rVV10.", "zero_point_term_to_add_eV": {"r²SCAN+rVV10": -0.04}}, {"quantity": "reverse barrier", "definition": "The energy of the saddle less that of the path's end.", "eV": {"r²SCAN+rVV10": 1.42, "rev-vdW-DF2": 1.31, "RPBE": 1.42}, "agreement": "The slab's 2 methods with dispersion span 0.11 eV, or 8% of r²SCAN+rVV10's value.", "zero_point_term_to_add_eV": {"r²SCAN+rVV10": -0.16}}, {"quantity": "adsorption energy", "definition": "The energy of the path's start less that of the reactants apart. It's negative where the gas binds, before it reacts. Only places near the reacting sites were searched.", "eV": {"r²SCAN+rVV10": -0.62, "rev-vdW-DF2": -0.46, "RPBE": -0.1}, "agreement": "The slab's 2 methods with dispersion agree on the sign, and span 0.16 eV, or 26% of r²SCAN+rVV10's value. RPBE, without dispersion, has the same sign as r²SCAN+rVV10.", "zero_point_term_to_add_eV": {"r²SCAN+rVV10": 0.03}}, {"quantity": "reaction energy", "definition": "The energy of the path's end less that of the reactants apart. It's negative where the step releases energy. The product is the minimum in which this path ends, and may not be the lowest.", "eV": {"r²SCAN+rVV10": -1.84, "rev-vdW-DF2": -1.55, "RPBE": -1.29}, "agreement": "The slab's 2 methods with dispersion agree on the sign, and span 0.29 eV, or 16% of r²SCAN+rVV10's value. RPBE, without dispersion, has the same sign as r²SCAN+rVV10.", "zero_point_term_to_add_eV": {"r²SCAN+rVV10": 0.12}}], "rate_constants": {"about": "log₁₀ of rates in s⁻¹ over one saddle at one site, by harmonic transition-state theory. Each takes its method's energies, and r²SCAN+rVV10's quantum vibrations of the atoms that the zero-point terms cover, with those under 50 cm⁻¹ raised to that. The spread is that of the methods with dispersion. It isn't the whole error, since tunnelling, other paths, anharmonic motion and the other atoms' entropy are left out. None is given where a barrier is too low for the theory, or from a molecule that the method binds by under 3kT. They haven't been checked against measurements, and aren't rates of growth or etching.", "tables": [{"of": "From the gas over the saddle. It's for a free site and an ideal gas at 1 Torr, and holds while adsorbed molecules mostly desorb again. None is given where they would mostly fill the site.", "rates": [{"celsius": 600, "log10_per_second": {"r²SCAN+rVV10": null, "rev-vdW-DF2": 4.6, "RPBE": 2.4}}]}, {"of": "From the path's start over the saddle. The molecule can desorb instead, so this doesn't rank gases by how readily they react.", "rates": [{"celsius": 25, "log10_per_second": {"r²SCAN+rVV10": 10.1, "rev-vdW-DF2": 9.8, "RPBE": null}, "spread_in_decades": 0.3}, {"celsius": 250, "log10_per_second": {"r²SCAN+rVV10": 11.1, "rev-vdW-DF2": 10.9, "RPBE": null}, "spread_in_decades": 0.2}, {"celsius": 600, "log10_per_second": {"r²SCAN+rVV10": 11.6, "rev-vdW-DF2": 11.5, "RPBE": null}, "spread_in_decades": 0.1}]}, {"of": "Backwards from the path's end over the saddle.", "rates": [{"celsius": 25, "log10_per_second": {"r²SCAN+rVV10": -8.6, "rev-vdW-DF2": -6.7, "RPBE": -8.7}, "spread_in_decades": 1.9}, {"celsius": 250, "log10_per_second": {"r²SCAN+rVV10": 0.8, "rev-vdW-DF2": 1.9, "RPBE": 0.7}, "spread_in_decades": 1.1}, {"celsius": 600, "log10_per_second": {"r²SCAN+rVV10": 5.8, "rev-vdW-DF2": 6.5, "RPBE": 5.8}, "spread_in_decades": 0.7}]}]}, "notes": ["rev-vdW-DF2's values are less sure, since the program warned of the path's start, the saddle and the path's end (density in vacuum).", "In rev-vdW-DF2 the atoms' moments differ much from r²SCAN+rVV10's in the surface before the step, the path's start, the saddle and the path's end.", "RPBE's values are less sure, since the program warned of the path's start, the saddle and the path's end (density in vacuum).", "In RPBE the atoms' moments differ much from r²SCAN+rVV10's in the surface before the step, the path's start, the saddle and the path's end."], "states": {"about": "All of these are r²SCAN+rVV10's, unless a key names another method. An atom's number is its place in the cell, and a bonded neighbour is any atom within about 1.3 times the sum of the covalent radii, which at a saddle can be a mere contact. Energies count from the surface before the step, with any arriving gas far away. An imaginary wavenumber is from DFT's curvature along a direction that the optimiser's model gave, so its size is a lower limit. Stiff vibrations are the harmonic ones above 1300 cm⁻¹, of the atoms around the reacting bonds alone. Atoms' moments are Hirshfeld's. Where a molecule has no bound empty level, its LUMO is a state of its box. A d band's centre is taken from 10 eV below the Fermi level to 5 eV above. The dipole is the whole cell's, and is positive where its positive end is on top.", "in_order": [{"state": "the surface before the step", "is": "a minimum", "bonded_neighbours_Å": {"N85": "W89 2.15, W90 2.15, W76 2.17, W73 2.17, W52 2.21", "W89": "N60 2.01, N85 2.15, N84 2.16"}, "bader_charges_e": {"N85": -1.61, "W89": 1.0}, "moments_muB": {"cell": 0.0, "N85": 0.0, "W89": 0.01}, "work_function_eV": 3.89, "d_band_centres_from_the_fermi_level_eV": {"W89": -0.7}, "cell's_moment_by_method_muB": {"r²SCAN+rVV10": 0.0, "rev-vdW-DF2": 0.0, "RPBE": 0.0}, "dipole_e_Å": 0.44}, {"state": "the arriving gas", "is": "a molecule of HF", "lengths_Å": {"F97–H98": 0.92}, "stiff_vibrations_per_cm": [4095], "bonded_neighbours_Å": {"F97": "H98 0.92", "H98": "F97 0.92"}, "bader_charges_e": {"F97": -0.72, "H98": 0.72}, "homo_lumo_gap_eV": {"r²SCAN+rVV10": 9.73}}, {"state": "the path's start", "is": "a minimum", "energy_eV": -0.62, "lengths_Å": {"F97–H98": 0.97, "W89–F97": 2.3, "N85–H98": 2.8}, "stiff_vibrations_per_cm": [3062], "bonded_neighbours_Å": {"N85": "W76 2.14, W73 2.17, W52 2.17, W90 2.18, W89 2.18", "W89": "N60 2.05, N84 2.15, N85 2.18, F97 2.30", "F97": "H98 0.97, W89 2.30", "H98": "F97 0.97"}, "bader_charges_e": {"N85": -1.6, "W89": 1.14, "F97": -0.77, "H98": 0.66, "sum over the atoms from the gas": -0.11}, "moments_muB": {"cell": -0.67, "N85": -0.01, "W89": 0.01, "F97": -0.02, "H98": -0.05}, "work_function_eV": 3.91, "dipole_e_Å": 0.41}, {"state": "the saddle", "is": "a saddle", "energy_eV": -0.42, "lengths_Å": {"F97–H98": 1.1, "W89–F97": 2.18, "N85–H98": 1.4}, "imaginary_wavenumber_per_cm": 691, "stiff_vibrations_per_cm": [1588], "bonded_neighbours_Å": {"N85": "W90 2.18, W76 2.20, W73 2.20, W52 2.27, W89 2.33", "W89": "N60 2.04, N84 2.09, N85 2.33, F97 2.18", "F97": "H98 1.10, W89 2.18", "H98": "F97 1.10"}, "bader_charges_e": {"N85": -1.65, "W89": 1.16, "F97": -0.75, "H98": 0.63, "sum over the atoms from the gas": -0.12}, "moments_muB": {"cell": -0.01, "N85": 0.0, "W89": 0.01, "F97": 0.0, "H98": 0.0}, "work_function_eV": 3.94, "dipole_e_Å": 0.39}, {"state": "the path's end", "is": "a minimum", "energy_eV": -1.84, "lengths_Å": {"F97–H98": 2.35, "W89–F97": 1.91, "N85–H98": 1.03}, "stiff_vibrations_per_cm": [3320], "bonded_neighbours_Å": {"N85": "H98 1.03, W90 2.13, W89 2.19, W73 2.32, W76 2.32", "W89": "F97 1.91, N60 2.14, N85 2.19, N84 2.35", "F97": "W89 1.91", "H98": "N85 1.03"}, "bader_charges_e": {"N85": -1.42, "W89": 1.27, "F97": -0.71, "H98": 0.38, "sum over the atoms from the gas": -0.33}, "moments_muB": {"cell": -0.05, "N85": 0.0, "W89": 0.01, "F97": 0.0, "H98": 0.0}, "work_function_eV": 3.97, "dipole_e_Å": 0.37, "other_bonds_since_the_reactants": "W52–N85 parted"}]}, "structures": {"about": "Positions in Å of the reacting groups and the atoms that hold them, with the vacuum along +z. The minima and saddles are r²SCAN+rVV10's. The slab is periodic in its plane, so two bonded atoms may be printed a cell apart.", "the path's start": "W52 6.05 0.00 10.10; N60 4.55 -1.51 10.05; W73 4.54 1.51 12.00; W76 7.56 -1.50 11.97; N84 3.01 -3.04 12.33; N85 6.07 0.00 12.28; W89 4.51 -1.52 12.10; W90 7.60 1.54 12.08; F97 4.26 -1.09 14.34; H98 4.00 -0.18 14.15", "the saddle": "W52 6.07 0.02 10.17; N60 4.56 -1.49 10.07; W73 4.56 1.54 11.96; W76 7.59 -1.49 11.96; N84 2.95 -3.10 12.39; N85 6.05 0.00 12.44; W89 4.41 -1.64 12.11; W90 7.57 1.51 12.08; F97 4.86 -1.19 14.20; H98 5.54 -0.51 13.64", "the path's end": "W52 6.05 0.00 10.09; N60 4.53 -1.52 10.12; W73 4.62 1.45 11.95; W76 7.50 -1.43 11.95; N84 3.05 -3.01 12.14; N85 6.14 0.09 13.06; W89 4.70 -1.35 12.24; W90 7.48 1.43 12.10; F97 4.45 -1.60 14.12; H98 6.11 0.06 14.09"}, "notes_on_the_results": {"doubts": ["The program warned of the electronic state or energy of the path's start (density in vacuum, uncompensated moments)."]}, "run_times": ["search for the step's paths with the learned potential PET-MAD and D3(BJ) (98 atoms): 441 s on 16 vCPUs (Intel Xeon).", "starts for a second search with the learned potential PET-MAD and D3(BJ) (98 atoms): 174 s on 8 vCPUs (AMD EPYC).", "searches for saddles and their ends with a learned potential, and not DFT (98 atoms): 7 s on one shared H100.", "single points on a second search's paths with the learned potential PET-MAD and D3(BJ) (98 atoms): 85 s on 4 vCPUs (AMD EPYC).", "r²SCAN+rVV10 relaxation, with the learned potential PET-MAD choosing the steps (96 atoms): 445 s on 16 vCPUs (Intel Xeon).", "r²SCAN+rVV10 single point, with a search for lower electronic states (96 atoms): 4,764 s on 16 vCPUs (Intel Xeon 6975P-C).", "r²SCAN+rVV10 relaxation of a molecule in the DFT code, with the learned potential PET-MAD choosing the steps (2 atoms): 11 s on 8 vCPUs (AMD EPYC).", "r²SCAN+rVV10 single point of a molecule in the DFT code, with a search for lower electronic states (2 atoms): 17 s on 8 vCPUs (AMD EPYC).", "r²SCAN+rVV10 search for saddles and their ends in the DFT code, with the learned potential PET-MAD choosing the steps (98 atoms): 14,722 s on 32 vCPUs (AMD EPYC 9755).", "r²SCAN+rVV10 single point, with a search for lower electronic states, 6 runs (98 atoms): 1,455 to 4,901 s each on 32 vCPUs (AMD EPYC, Intel Xeon).", "r²SCAN+rVV10 relaxation, with the learned potential PET-MAD choosing the steps, 3 runs (98 atoms): 2,292 to 3,492 s each on 32 vCPUs (AMD EPYC 9755).", "rev-vdW-DF2 single point of a molecule in the DFT code, with a search for lower electronic states (2 atoms): 9 s on 8 vCPUs (AMD EPYC).", "RPBE single point of a molecule in the DFT code, with a search for lower electronic states (2 atoms): 6 s on 8 vCPUs (AMD EPYC).", "rev-vdW-DF2 single point, with a search for lower electronic states (96 atoms): 237 s on 32 vCPUs (AMD EPYC).", "RPBE single point, with a search for lower electronic states (96 atoms): 302 s on 32 vCPUs (AMD EPYC).", "rev-vdW-DF2 single points on 3 structures in the DFT code, with a search for lower electronic states (98 atoms): 777 s on 32 vCPUs (AMD EPYC).", "RPBE single points on 3 structures in the DFT code, with a search for lower electronic states (98 atoms): 1,291 s on 32 vCPUs (AMD EPYC).", "r²SCAN+rVV10 force constants by finite differences in the DFT code, 3 runs (98 atoms): 3,543 to 4,334 s each on 32 vCPUs (AMD EPYC, Intel Xeon).", "r²SCAN+rVV10 force constants by finite differences in the DFT code (2 atoms): 25 s on 8 vCPUs (AMD EPYC).", "r²SCAN+rVV10 force constants by finite differences in the DFT code (96 atoms): 7,875 s on 16 vCPUs (Intel Xeon)."]}